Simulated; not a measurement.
{"formula": "Sr2Cu(PO4)2", "space_group": "C2/m", "property": "orbital make-up of the electronic states", "method": {"name": "r²SCAN, with Löwdin's projections of the states", "program": "our DFT code", "known_error": "In our tests on 61 crystals, our DFT code and VASP agreed within 0.05 eV on a centre and 1 point on a share nine times in ten, but another choice of orbitals often changes a share by 10 to 60% of itself, and typically moves a centre by 0.1 eV, or by 0.3 for an early metal's d and 0.7 for a metal's p."}, "notes": ["Our DFT code projects the states on free atoms' orbitals, made orthogonal by Löwdin's method, and our own script averages over energy, so counts and shares are approximate.", "A shell's centre is the mean energy of the middle 80% of its filled states, over all its element's atoms, and its marks are the means around their 10% and 90% points. Its count includes its share of the bonds, so a formally empty shell has one too.", "What a shell has below the lowest energy that is counted, as in the 2s bands of N, O and F, is left out, so its count can be short.", "Energies are from the valence-band top, and states are counted down to −12 eV. A shell may have gaps between its marks, so its centre is a mean and needn't be a level. Weight in a distant band can pull a mark far out, and the centre too.", "The shares of the highest filled and the lowest empty state are means over any states that are degenerate with them. Those within 0.3 eV can differ, since a flatter band nearby can outweigh that state.", "The rest of the states lies in shells that aren't named, such as most elements' outer s, or in no orbital, as between the atoms. Most metals' empty p shells aren't projected on, so their neighbours' counts and shares take in part of that weight.", "The empty d shell of Sr is projected on for the shares, and not for the counts.", "The d shell of Sr is wide enough to take in part of the neighbours' states, so its weight in the filled states can be too high.", "The remaining notes are on the crystal's structure and ground state.", "r²SCAN can choose the wrong magnetic order, or give one to a crystal that really has none."], "caution": "The crystal's structure or ground state is in some doubt; see the notes after the results.", "structure": {"cell": {"a": 11.536, "b": 5.081, "c": 6.579, "beta": 106.51}, "sites": [["Sr", "4i", 0.3286, 0, 0.2837], ["Cu", "2a", 0, 0, 0], ["P", "4i", 0.3576, 0, 0.7913], ["O", "4i", 0.2289, 0, 0.6401], ["O", "4i", 0.451, 0, 0.6695], ["O", "8j", 0.1301, 0.2546, 0.0612]], "relaxed_in": "r²SCAN", "starting_structure": "a calculated one from the Materials Project"}, "values": {"filled_shells": {"Cu 3d": {"electrons_per_atom": 9.2, "centre_eV": -1.97, "lower_mark_eV": -4.5, "upper_mark_eV": -0.7}, "P 3p": {"electrons_per_atom": 1.0, "centre_eV": -5.27, "lower_mark_eV": -6.3, "upper_mark_eV": -3.0}, "O 2p": {"electrons_per_atom": 5.1, "centre_eV": -3.06, "lower_mark_eV": -6.3, "upper_mark_eV": -1.0}}, "shares_within_0.3_eV_of_the_valence_band_top_percent": {"O 2p": 64, "Cu 3d": 31, "Sr 4d": 1, "the rest": 4}, "shares_within_0.3_eV_of_the_conduction_band_bottom_percent": {"Cu 3d": 63, "O 2p": 30, "P 3p": 1, "Sr 4d": 1, "the rest": 6}, "shares_of_the_highest_filled_state_percent": {"O 2p": 66, "Cu 3d": 29, "Sr 4d": 1, "the rest": 3}, "shares_of_the_lowest_empty_state_percent": {"Cu 3d": 64, "O 2p": 27, "P 3p": 1, "Sr 4d": 1, "the rest": 6}}, "ground_state": {"method": "r²SCAN", "program": "our DFT code", "energy_above_hull_meV_per_atom": 0, "magnetic_order": "antiferromagnetic"}, "notes_on_the_results": {"notes": ["The remaining notes are on the crystal's structure and ground state.", "Without a U, the gap in r²SCAN of a compound with moments on an open d shell can be several times too narrow."]}, "run_times": {"this_property": ["Our DFT code, r²SCAN single point with density of states, 2 runs (26 atoms, 60 k-points, 540-point k-mesh for the density of states, spin-polarised): 57 to 58 s each on 16 vCPUs (AMD EPYC).", "Of these, the runs added for the analysis of the shells used 15 vCPU-minutes.", "Of these, the runs added for the analysis of the band edges used 15 vCPU-minutes."]}}